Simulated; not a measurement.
{"material": "Si₀.₄₀₆₂₅Ge₀.₅₉₃₇₅/Ge on Si₀.₁₈₇₅Ge₀.₈₁₂₅(001)", "family": "junctions of silicon, germanium and tin", "design": {"substrate": "Si0.1875Ge0.8125", "face": "001", "first": "Si0.40625Ge0.59375", "second": "Ge"}, "junction": "Si₀.₄₀₆₂₅Ge₀.₅₉₃₇₅/Ge on Si₀.₁₈₇₅Ge₀.₈₁₂₅(001)", "substrate": "Si0.1875Ge0.8125", "face": "001", "method": "VASP. Each layer is strained to the substrate's lattice and relaxed in r²SCAN+rVV10. Its band edges are HSE06's, plus the shift that spin–orbit coupling gives the valence edge in r²SCAN. A superlattice of the two, relaxed in r²SCAN, lines them up. An alloy's conduction edge is the centre of its lowest unfolded valley. Its valence edge comes from the centre of its cell's three top levels, split again by the standard three-band formula, with its parents' calculated splitting under this strain and the cell's own strength of spin–orbit coupling.", "check_against_measurements": {"summary": "Against 19 measured junctions on (001), the barrier for holes missed by 0.10 eV on average, which passed narrowly. Most were measured by only one laboratory each, 17 have pure silicon as one side, and only three differ in tin, by up to 10%. The four barriers for electrons all join silicon to alloys with at most 35% germanium, so those in germanium-rich or tin alloys are unchecked, as are junctions of germanium with its tin alloys, the (110) face and the gaps.", "properties": {"barrier for holes": {"bar": "met", "least_change_taken_as_resolved": "0.2 eV"}, "barrier for electrons": {"bar": "missed, with only four measured junctions against the six needed, though those were 0.05 eV off on average", "least_change_taken_as_resolved": "0.2 eV"}}}, "limits": "The atoms are at rest and the interfaces abrupt. Each layer is taken as coherent and uniform, whether or not it could be grown so. This method's gaps are mostly too small, by up to about 0.3 eV in cubic III–V compounds, 0.5 in cubic II–VI ones and 0.9 in ZnO, so it can close a narrow gap that is really open. Against the centre of the top levels in cells of 256 atoms, in r²SCAN without spin–orbit coupling, an alloy's valence edge was mostly within 0.04 eV, but up to 0.12 too low in alloys of very unlike anions, whose highest, partly localised level lay up to 0.18 above it. The small cell also mixes the valleys, so the conduction edge can lie 0.3 eV above the cell's lowest level, and is then uncertain by about 0.1.", "definition": "A barrier is the step in energy that a carrier meets in passing from the first layer into the second, as the mean of the superlattice's two interfaces. For electrons it is the second layer's conduction edge less the first's, and for holes the first layer's valence edge less the second's.", "barriers_eV": {"HSE06": {"electrons": 0.211, "holes": -0.271}, "HSE06 with spin–orbit coupling": {"electrons": 0.211, "holes": -0.329}}, "alignment_as_calculated": "of type II, with electrons in the first layer and holes in the second, whose edges lie 0.50 eV apart", "first_layer": {"material": "Si0.40625Ge0.59375", "cell": "one special quasirandom structure of 32 atoms", "unstrained_a_by_Vegards_law_A": 5.561, "mean_strain_in_plane_percent": 0.86, "strain_along_growth_axis_percent": -0.81, "mean_tensile_stress_in_plane_GPa": 1.6, "mean_bond_lengths_A": {"Ge–Ge": 2.45, "Si–Ge": 2.405, "Si–Si": 2.374}, "band_gap_eV": {"HSE06": 0.866, "HSE06 with spin–orbit coupling": 0.827}, "HSE06_valleys_above_conduction_edge_eV": {"Δ": [0.19, 0.18, 0.0], "X": [0.31, 0.3, 0.12], "L": [0.35, 0.35, 0.36, 0.35], "Γ": [1.14]}, "splitting_of_top_two_valence_bands_from_its_parents_under_this_strain_eV": 0.086, "small_cells_own_highest_level_above_the_valence_edge_eV": -0.003, "structure_before_relaxing": {"cell_A": [[7.932, 0.0, 0.0], [0.0, 7.932, 0.0], [0.0, 0.0, 11.033]], "symbols": ["Si", "Si", "Ge", "Ge", "Ge", "Si", "Si", "Ge", "Ge", "Ge", "Ge", "Ge", "Ge", "Si", "Ge", "Ge", "Si", "Ge", "Si", "Ge", "Ge", "Si", "Ge", "Si", "Si", "Ge", "Ge", "Si", "Ge", "Ge", "Si", "Si"], "positions_A": [[0.0, 0.0, 0.69], [1.983, 0.0, 2.069], [1.983, 1.983, 3.448], [0.0, 1.983, 4.827], [0.0, 0.0, 6.206], [1.983, 0.0, 7.585], [1.983, 1.983, 8.964], [0.0, 1.983, 10.343], [0.0, 3.966, 0.69], [1.983, 3.966, 2.069], [1.983, 5.949, 3.448], [0.0, 5.949, 4.827], [0.0, 3.966, 6.206], [1.983, 3.966, 7.585], [1.983, 5.949, 8.964], [0.0, 5.949, 10.343], [3.966, 0.0, 0.69], [5.949, 0.0, 2.069], [5.949, 1.983, 3.448], [3.966, 1.983, 4.827], [3.966, 0.0, 6.206], [5.949, 0.0, 7.585], [5.949, 1.983, 8.964], [3.966, 1.983, 10.343], [3.966, 3.966, 0.69], [5.949, 3.966, 2.069], [5.949, 5.949, 3.448], [3.966, 5.949, 4.827], [3.966, 3.966, 6.206], [5.949, 3.966, 7.585], [5.949, 5.949, 8.964], [3.966, 5.949, 10.343]]}, "structure_after_relaxing": {"cell_A": [[7.932, 0.0, 0.0], [0.0, 7.932, 0.0], [0.0, 0.0, 11.032]], "symbols": ["Si", "Si", "Ge", "Ge", "Ge", "Si", "Si", "Ge", "Ge", "Ge", "Ge", "Ge", "Ge", "Si", "Ge", "Ge", "Si", "Ge", "Si", "Ge", "Ge", "Si", "Ge", "Si", "Si", "Ge", "Ge", "Si", "Ge", "Ge", "Si", "Si"], "positions_A": [[0.026, 0.0, 0.705], [1.995, -0.007, 2.014], [1.991, 1.948, 3.407], [-0.024, 1.973, 4.81], [-0.004, 0.004, 6.272], [2.001, 0.024, 7.611], [2.02, 1.978, 8.952], [0.036, 1.947, 10.329], [-0.005, 3.966, 0.677], [2.021, 3.975, 2.035], [2.019, 5.986, 3.43], [0.013, 5.958, 4.836], [0.027, 3.961, 6.239], [1.996, 3.941, 7.615], [2.014, 5.953, 8.957], [-0.023, 5.985, 10.336], [3.94, 0.004, 0.657], [5.938, 0.027, 2.036], [5.941, 1.978, 3.436], [3.99, 1.969, 4.815], [3.97, -0.025, 6.233], [5.932, -0.029, 7.618], [5.914, 1.948, 8.982], [3.934, 1.976, 10.353], [3.969, 3.963, 0.631], [5.909, 3.939, 2.059], [5.916, 5.954, 3.46], [3.955, 5.961, 4.838], [3.939, 3.989, 6.202], [5.936, 3.997, 7.624], [5.918, 5.984, 8.988], [3.986, 5.958, 10.358]]}}, "second_layer": {"material": "Ge", "cell": "four atoms", "unstrained_a_by_Vegards_law_A": 5.65, "mean_strain_in_plane_percent": -0.73, "strain_along_growth_axis_percent": 0.56, "mean_tensile_stress_in_plane_GPa": -1.1, "mean_bond_lengths_A": {"Ge–Ge": 2.439}, "band_gap_eV": {"HSE06": 0.806, "HSE06 with spin–orbit coupling": 0.71}, "HSE06_valleys_above_conduction_edge_eV": {"L": [0.0, 0.0, 0.0, 0.0], "Γ": [0.15], "Δ": [0.15, 0.15, 0.28], "X": [0.36, 0.36, 0.47]}, "r2SCAN_splitting_of_top_two_valence_bands_eV": 0.062, "structure_before_relaxing": {"cell_A": [[3.966, 0.0, 0.0], [0.0, 3.966, 0.0], [0.0, 0.0, 5.689]], "symbols": ["Ge", "Ge", "Ge", "Ge"], "positions_A": [[0.0, 0.0, 0.711], [1.983, 0.0, 2.133], [1.983, 1.983, 3.556], [0.0, 1.983, 4.978]]}, "structure_after_relaxing": {"cell_A": [[3.966, 0.0, 0.0], [0.0, 3.966, 0.0], [0.0, 0.0, 5.681]], "symbols": ["Ge", "Ge", "Ge", "Ge"], "positions_A": [[0.0, -0.0, 0.71], [1.983, 0.0, 2.131], [1.983, 1.983, 3.551], [0.0, 1.983, 4.971]]}}, "superlattice_before_relaxing": {"cell_A": [[7.932, 0.0, 0.0], [0.0, 7.932, 0.0], [0.0, 0.0, 33.592]], "symbols": ["Si", "Si", "Ge", "Ge", "Ge", "Si", "Si", "Ge", "Ge", "Ge", "Ge", "Ge", "Ge", "Si", "Ge", "Ge", "Si", "Ge", "Si", "Ge", "Ge", "Si", "Ge", "Si", "Si", "Ge", "Ge", "Si", "Ge", "Ge", "Si", "Si", "Si", "Si", "Ge", "Ge", "Ge", "Ge", "Ge", "Ge", "Si", "Ge", "Si", "Ge", "Si", "Ge", "Ge", "Si", "Ge", "Ge", "Ge", "Ge", "Ge", "Ge", "Ge", "Ge", "Ge", "Ge", "Ge", "Ge", "Ge", "Ge", "Ge", "Ge", "Ge", "Ge", "Ge", "Ge", "Ge", "Ge", "Ge", "Ge", "Ge", "Ge", "Ge", "Ge", "Ge", "Ge", "Ge", "Ge", "Ge", "Ge", "Ge", "Ge", "Ge", "Ge", "Ge", "Ge", "Ge", "Ge", "Ge", "Ge", "Ge", "Ge", "Ge", "Ge"], "positions_A": [[0.026, 0.0, 0.705], [1.995, 7.925, 2.014], [1.991, 1.948, 3.407], [7.909, 1.973, 4.81], [7.929, 0.004, 6.272], [2.001, 0.024, 7.611], [2.02, 1.978, 8.952], [0.036, 1.947, 10.329], [7.928, 3.966, 0.677], [2.021, 3.975, 2.035], [2.019, 5.986, 3.43], [0.013, 5.958, 4.836], [0.027, 3.961, 6.239], [1.996, 3.941, 7.615], [2.014, 5.953, 8.957], [7.909, 5.985, 10.336], [3.94, 0.004, 0.657], [5.938, 0.027, 2.036], [5.941, 1.978, 3.436], [3.99, 1.969, 4.815], [3.97, 7.908, 6.233], [5.932, 7.903, 7.618], [5.914, 1.948, 8.982], [3.934, 1.976, 10.353], [3.969, 3.963, 0.631], [5.909, 3.939, 2.059], [5.916, 5.954, 3.46], [3.955, 5.961, 4.838], [3.939, 3.989, 6.202], [5.936, 3.997, 7.624], [5.918, 5.984, 8.988], [3.986, 5.958, 10.358], [0.026, 0.0, 11.737], [1.995, 7.925, 13.046], [1.991, 1.948, 14.439], [7.909, 1.973, 15.842], [7.928, 3.966, 11.709], [2.021, 3.975, 13.067], [2.019, 5.986, 14.462], [0.013, 5.958, 15.868], [3.94, 0.004, 11.69], [5.938, 0.027, 13.068], [5.941, 1.978, 14.468], [3.99, 1.969, 15.847], [3.969, 3.963, 11.663], [5.909, 3.939, 13.091], [5.916, 5.954, 14.492], [3.955, 5.961, 15.87], [0.0, 0.0, 17.258], [1.983, 0.0, 18.679], [1.983, 1.983, 20.099], [0.0, 1.983, 21.519], [0.0, 0.0, 22.94], [1.983, 0.0, 24.36], [1.983, 1.983, 25.78], [0.0, 1.983, 27.201], [0.0, 0.0, 28.621], [1.983, 0.0, 30.041], [1.983, 1.983, 31.462], [0.0, 1.983, 32.882], [0.0, 3.966, 17.258], [1.983, 3.966, 18.679], [1.983, 5.949, 20.099], [0.0, 5.949, 21.519], [0.0, 3.966, 22.94], [1.983, 3.966, 24.36], [1.983, 5.949, 25.78], [0.0, 5.949, 27.201], [0.0, 3.966, 28.621], [1.983, 3.966, 30.041], [1.983, 5.949, 31.462], [0.0, 5.949, 32.882], [3.966, 0.0, 17.258], [5.949, 0.0, 18.679], [5.949, 1.983, 20.099], [3.966, 1.983, 21.519], [3.966, 0.0, 22.94], [5.949, 0.0, 24.36], [5.949, 1.983, 25.78], [3.966, 1.983, 27.201], [3.966, 0.0, 28.621], [5.949, 0.0, 30.041], [5.949, 1.983, 31.462], [3.966, 1.983, 32.882], [3.966, 3.966, 17.258], [5.949, 3.966, 18.679], [5.949, 5.949, 20.099], [3.966, 5.949, 21.519], [3.966, 3.966, 22.94], [5.949, 3.966, 24.36], [5.949, 5.949, 25.78], [3.966, 5.949, 27.201], [3.966, 3.966, 28.621], [5.949, 3.966, 30.041], [5.949, 5.949, 31.462], [3.966, 5.949, 32.882]]}, "superlattice_after_relaxing": {"cell_A": [[7.932, 0.0, 0.0], [0.0, 7.932, 0.0], [0.0, 0.0, 33.592]], "symbols": ["Si", "Si", "Ge", "Ge", "Ge", "Si", "Si", "Ge", "Ge", "Ge", "Ge", "Ge", "Ge", "Si", "Ge", "Ge", "Si", "Ge", "Si", "Ge", "Ge", "Si", "Ge", "Si", "Si", "Ge", "Ge", "Si", "Ge", "Ge", "Si", "Si", "Si", "Si", "Ge", "Ge", "Ge", "Ge", "Ge", "Ge", "Si", "Ge", "Si", "Ge", "Si", "Ge", "Ge", "Si", "Ge", "Ge", "Ge", "Ge", "Ge", "Ge", "Ge", "Ge", "Ge", "Ge", "Ge", "Ge", "Ge", "Ge", "Ge", "Ge", "Ge", "Ge", "Ge", "Ge", "Ge", "Ge", "Ge", "Ge", "Ge", "Ge", "Ge", "Ge", "Ge", "Ge", "Ge", "Ge", "Ge", "Ge", "Ge", "Ge", "Ge", "Ge", "Ge", "Ge", "Ge", "Ge", "Ge", "Ge", "Ge", "Ge", "Ge", "Ge"], "positions_A": [[0.019, -0.002, 0.69], [1.986, 7.93, 2.008], [1.987, 1.946, 3.413], [7.908, 1.973, 4.817], [7.929, 0.004, 6.275], [2.0, 0.025, 7.613], [2.019, 1.979, 8.952], [0.036, 1.948, 10.327], [7.927, 3.968, 0.674], [2.015, 3.97, 2.042], [2.015, 5.989, 3.428], [0.015, 5.959, 4.842], [0.028, 3.961, 6.243], [1.996, 3.941, 7.617], [2.013, 5.953, 8.957], [7.909, 5.986, 10.335], [3.947, 0.004, 0.681], [5.946, 0.021, 2.043], [5.945, 1.976, 3.437], [3.991, 1.969, 4.815], [3.969, 7.908, 6.234], [5.931, 7.903, 7.62], [5.914, 1.949, 8.981], [3.933, 1.976, 10.347], [3.971, 3.962, 0.662], [5.916, 3.945, 2.07], [5.92, 5.956, 3.471], [3.953, 5.961, 4.838], [3.937, 3.988, 6.204], [5.936, 3.997, 7.624], [5.918, 5.984, 8.987], [3.985, 5.959, 10.353], [0.027, 0.001, 11.732], [1.997, 7.924, 13.043], [1.995, 1.955, 14.427], [7.91, 1.979, 15.823], [7.927, 3.967, 11.705], [2.023, 3.978, 13.056], [2.024, 5.982, 14.461], [0.004, 5.954, 15.848], [3.939, 0.004, 11.682], [5.936, 0.029, 13.056], [5.937, 1.977, 14.456], [3.988, 1.972, 15.844], [3.969, 3.964, 11.654], [5.907, 3.939, 13.081], [5.911, 5.956, 14.475], [3.965, 5.96, 15.87], [-0.004, 0.005, 17.264], [1.985, 0.002, 18.678], [1.986, 1.984, 20.097], [-0.0, 1.984, 21.516], [0.0, 0.001, 22.938], [1.983, 0.0, 24.361], [1.983, 1.984, 25.782], [-0.0, 1.984, 27.204], [0.001, -0.001, 28.624], [1.987, -0.002, 30.041], [1.985, 1.979, 31.461], [0.004, 1.954, 32.884], [0.001, 3.962, 17.254], [1.987, 3.964, 18.672], [1.982, 5.948, 20.095], [0.001, 5.948, 21.519], [0.001, 3.965, 22.939], [1.983, 3.966, 24.361], [1.983, 5.948, 25.782], [-0.0, 5.948, 27.204], [-0.001, 3.966, 28.628], [1.983, 3.967, 30.048], [1.987, 5.953, 31.468], [-0.002, 5.978, 32.883], [3.97, -0.021, 17.259], [5.947, -0.004, 18.685], [5.947, 1.986, 20.095], [3.967, 1.984, 21.52], [3.966, -0.0, 22.94], [5.95, -0.0, 24.36], [5.95, 1.983, 25.781], [3.966, 1.985, 27.202], [3.966, -0.0, 28.618], [5.946, 0.0, 30.038], [5.948, 1.973, 31.468], [3.963, 1.978, 32.896], [3.965, 3.986, 17.239], [5.946, 3.97, 18.671], [5.95, 5.946, 20.102], [3.965, 5.948, 21.519], [3.966, 3.966, 22.94], [5.95, 3.966, 24.36], [5.95, 5.949, 25.781], [3.967, 5.947, 27.202], [3.967, 3.966, 28.627], [5.949, 3.966, 30.054], [5.946, 5.959, 31.466], [3.969, 5.953, 32.903]]}, "run_times": ["r²SCAN+rVV10 relaxation of a strained layer in VASP, 2 runs (4 to 32 atoms): 134 to 879 s each on 16 vCPUs (AMD EPYC).", "r²SCAN and HSE06 levels of a strained layer in VASP, 2 runs (4 to 32 atoms): 226 to 1,708 s each on 16 vCPUs (AMD EPYC).", "r²SCAN levels of a strained layer, without and with spin–orbit coupling, in VASP, 2 runs (4 to 32 atoms): 65 to 406 s each on 16 vCPUs (AMD EPYC).", "r²SCAN relaxation of the superlattice in VASP (96 atoms): 518 s on 60 vCPUs (Intel Xeon)."]}